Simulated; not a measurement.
{"formula": "In6ReO12", "space_group": "R-3", "property": "band gap", "method": {"name": "HSE06, without phonons or spin–orbit coupling", "program": "dft", "known_error": "In our one test on a magnet of a 4d or 5d metal HSE06's gap was about 2 eV wider than the measured one, and in 44 magnetic insulators of 3d metals it missed by 0.7 eV on average."}, "notes": ["Whether the gap is direct is judged in the zone of the magnetic cell, which is twice as large as the crystal's primitive cell and folds its bands.", "Spin–orbit coupling, which is left out, may change this gap.", "An atomic sphere holds only a third to three quarters of a 4d or 5d ion's spin.", "The remaining notes are on the crystal's structure and ground state.", "The magnetic orders were compared without spin–orbit coupling, which is strong on Re, and can change which is lowest.", "r²SCAN can choose the wrong magnetic order, or give one to a crystal that really has none."], "caution": "Some of these results are doubtful; see the notes after them.", "values": {"band_gap_eV": 1.52, "gap_type": "indirect", "least_direct_gap_eV": 1.56, "band_gap_with_spin_orbit_eV": null, "sizes_of_the_largest_moments_within_atomic_spheres_μB": {"Re": 0.46}}, "structure": {"cell": {"a": 9.528, "c": 8.928}, "sites": [["In", "18f", 0.0329, 0.2482, 0.645], ["Re", "3a", 0, 0, 0], ["O", "18f", 0.0155, 0.177, 0.8838], ["O", "18f", 0.0198, 0.2185, 0.3943]], "relaxed_in": "r²SCAN", "starting_structure": "a calculated one from the Materials Project"}, "ground_state": {"method": "r²SCAN", "program": "dft", "energy_above_hull_meV_per_atom": 43, "band_gap_eV": 0.45, "band_gap_with_spin_orbit_eV": 0.36, "magnetic_order": "antiferromagnetic"}, "notes_on_the_results": {"notes": ["HSE06 can hold up moments and open a false gap in a compound of a 4d or 5d metal that is really a metal, as many ruthenates and molybdates are.", "HSE06 with spin–orbit coupling isn't set up here for magnets. The change that the coupling makes in r²SCAN would leave a gap of 1.43 eV, but what it does to this partly filled shell there needn't hold in HSE06."]}, "run_times": {"this_property": ["HSE06 single point with band energies (38 atoms, 3×3×3 k-mesh, bands at 3 k-points, spin-polarised): 85 s on 32 vCPUs (AMD EPYC)."]}}